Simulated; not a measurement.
{"formula": "Cu2ZrSe3", "space_group": "C2/m", "property": "Seebeck coefficient against doping and temperature", "of": {"carriers": "holes"}, "method": {"name": "Boltzmann equation at a constant relaxation time, on r²SCAN's bands with spin–orbit coupling", "program": "The DFT code and BoltzTraP2 26.3.1", "known_error": "In our tests on 18 doped crystals with gaps under 1 eV in r²SCAN, it missed 76 measured coefficients by 24 μV/K in the median, and nine in ten by under 100. Our checks add no k-points between the lines that a note describes, so a value can occasionally be off by several times what they show, above all where many bands cross near an edge, as in a supercell."}, "notes": ["The undoped values hang on the gap, and the coefficient above all on the assumption that electrons and holes have the same relaxation time. At 300 K they hold only for a perfect crystal, since a real one's defects can outnumber so few carriers.", "Each mass is that of one parabolic band with as many holes and the same conductivity or Seebeck coefficient. Those are of the holes alone, and count the undoped crystal's own among them.", "The values without an axis are for grains of all orientations side by side. In so low a symmetry the axes are the conductivity's principal ones, which are found anew at each doping and temperature.", "While one sign of carrier conducts, the coefficient depends on how the relaxation time changes with energy, and not on its length. The second set of values has scattering in proportion to the density of states, which in doped crystals missed measurements by more, nearly always falling short, and sometimes had the wrong sign.", "Doping only moves the Fermi level in the static crystal's bands, which is crude at 10²¹ per cm³. Phonon drag and polarons are left out, and whether the crystal can be so doped or so heated isn't calculated.", "The remaining notes are on the crystal's structure and ground state.", "r²SCAN puts Cu's and Ag's filled d levels too high, so such a compound's gap is typically 0.6 to 1.1 eV too narrow, and can close."], "caution": "Some of these results are doubtful; see the notes after them.", "values": {"net_doping_per_cm3": [1e+18, 1e+19, 1e+20, 1e+21], "seebeck_coefficient_microvolt_per_K": {"300 K": [461, 270, 127, 76], "600 K": [317, 422, 251, 125], "900 K": [-72, 172, 318, 163]}, "seebeck_coefficient_with_scattering_by_density_of_states_microvolt_per_K": {"300 K": [387, 194, 29, 24], "600 K": [266, 300, 121, 39], "900 K": [-139, 55, 187, 70]}, "seebeck_coefficient_by_axis_microvolt_per_K": {"best conducting": {"300 K": [462, 270, 124, 75], "600 K": [307, 418, 247, 124], "900 K": [-97, 151, 315, 163]}, "second": {"300 K": [471, 281, 143, 74], "600 K": [301, 433, 258, 118], "900 K": [-88, 165, 317, 153]}, "third": {"300 K": [446, 255, 120, 86], "600 K": [402, 430, 263, 141], "900 K": [150, 317, 337, 179]}}, "conductivity_over_relaxation_time_1e18_per_ohm_m_s": {"300 K": [0.041, 0.4, 3.1, 17], "600 K": [0.041, 0.25, 2.3, 16], "900 K": [0.35, 0.37, 1.9, 15]}, "conductivity_over_relaxation_time_by_axis_1e18_per_ohm_m_s": {"best conducting": {"300 K": [0.087, 0.84, 6.4, 34], "600 K": [0.084, 0.52, 4.6, 32], "900 K": [0.75, 0.77, 3.7, 30]}, "second": {"300 K": [0.021, 0.2, 1.7, 11], "600 K": [0.023, 0.14, 1.3, 10], "900 K": [0.21, 0.22, 1.1, 8.8]}, "third": {"300 K": [0.016, 0.15, 1.0, 6.6], "600 K": [0.014, 0.094, 0.84, 6.6], "900 K": [0.098, 0.13, 0.73, 6.4]}}, "undoped_seebeck_coefficient_microvolt_per_K": {"300 K": 53, "600 K": -96, "900 K": -101}, "undoped_seebeck_coefficient_with_scattering_by_density_of_states_microvolt_per_K": {"300 K": 307, "600 K": -64, "900 K": -160}, "undoped_seebeck_coefficient_by_axis_microvolt_per_K": {"best conducting": {"300 K": 69, "600 K": -109, "900 K": -125}, "second": {"300 K": -164, "600 K": -159, "900 K": -116}, "third": {"300 K": 318, "600 K": 132, "900 K": 123}}, "undoped_conductivity_over_relaxation_time_1e18_per_ohm_m_s": {"300 K": 7.2e-05, "600 K": 0.034, "900 K": 0.36}, "undoped_conductivity_over_relaxation_time_by_axis_1e18_per_ohm_m_s": {"best conducting": {"300 K": 0.00015, "600 K": 0.071, "900 K": 0.76}, "second": {"300 K": 4.2e-05, "600 K": 0.021, "900 K": 0.21}, "third": {"300 K": 2.5e-05, "600 K": 0.01, "900 K": 0.096}}, "undoped_carriers_of_each_sign_per_cm3": {"300 K": 930000000000000.0, "600 K": 5.6e+17, "900 K": 6.9e+18}, "fermi_level_below_the_valence_band_top_eV": {"300 K": [-0.07, -0.01, 0.08, 0.21], "600 K": [-0.22, -0.11, 0.02, 0.19], "900 K": [-0.27, -0.22, -0.06, 0.15]}, "conductivity_mass_in_electron_masses": {"300 K": [0.68, 0.71, 0.92, 1.6], "600 K": [1.1, 1.1, 1.2, 1.7], "900 K": [1.5, 1.5, 1.5, 1.9]}, "seebeck_mass_in_electron_masses": {"300 K": [0.78, 0.8, 1.0, 2.6], "600 K": [1.4, 1.4, 1.6, 2.4], "900 K": [1.9, 1.9, 1.9, 2.3]}, "highest_power_factor_over_relaxation_time_1e10_W_per_m_K2_s": {"300 K": 10, "600 K": 26, "900 K": 40}, "doping_at_that_power_factor_per_cm3": {"300 K": 9e+20, "600 K": 1e+21, "900 K": 1e+21}, "seebeck_coefficient_at_that_power_factor_microvolt_per_K": {"300 K": 79, "600 K": 127, "900 K": 163}, "with_a_coefficient_of_at_least_100_microvolt_per_K": {"highest_power_factor_over_relaxation_time_1e10_W_per_m_K2_s": {"300 K": 7.7}, "doping_at_that_power_factor_per_cm3": {"300 K": 4e+20}, "seebeck_coefficient_at_that_power_factor_microvolt_per_K": {"300 K": 100}}, "gap_of_these_bands_eV": 0.52}, "structure": {"cell": {"a": 19.284, "b": 3.878, "c": 6.869, "beta": 97.23}, "sites": [["Cu", "4i", 0.0459, 0, 0.1596], ["Cu", "4i", 0.2899, 0, 0.5619], ["Zr", "4i", 0.3527, 0, 0.9558], ["Se", "4i", 0.0826, 0, 0.8311], ["Se", "4i", 0.2459, 0, 0.2188], ["Se", "4i", 0.4153, 0, 0.6468]], "relaxed_in": "r²SCAN", "starting_structure": "a calculated one, made by putting other elements into a structure from the Materials Project or the Crystallography Open Database and relaxing it with the learned potential PET-OMat"}, "ground_state": {"method": "r²SCAN", "program": "dft", "energy_above_hull_meV_per_atom": 0, "magnetic_order": "none"}, "notes_on_the_results": {"notes": ["The undoped crystal's own electrons and holes change the coefficient by 10 μV/K or more up to 10¹⁸ per cm³ at 600 K and up to 10¹⁹ at 900 K, and the second set's often at heavier doping and lower temperature too. Those values, of which some even have their sign reversed, hang on the gap, and on giving electrons and holes the same relaxation time. r²SCAN usually makes a gap too narrow.", "The bands have a gap of 0.52 eV, against a gap of 0.55 eV without spin–orbit coupling.", "Within 0.3 eV of their top, the valence bands have maxima at Γ (one valley), at a point near k = (0.56, 0, −0.12) (2 valleys, 0.17 eV lower), at a point near k = (0.25, 0, 0.25) (2 valleys, 0.19 eV lower) and at Γ (one valley, 0.29 eV lower). Here k is in the reciprocal axes of the conventional cell. Valleys with a barrier of under 15 meV between them count as one. Where two bands cross, the interpolation can make the crossing look like a valley.", "The sums count the calculated bands' states within 1.2 eV of the band edges, with BoltzTraP2's limit on the Fermi function's argument (fd._FD_XMAX) set to 60. For the second set, our script finds the mean squared velocity at each energy in bins of 0.005 meV, on up to eight randomly shifted k-meshes.", "BoltzTraP2 interpolated the bands from 971 k-points that symmetry leaves distinct, and misses further points near the edges by about 2 meV. The crystal's lattice planes lie up to 9.6 Å apart, so each k-point near a band edge was put on a line of 16 across the zone, at right angles to those planes. As a check, the sums were repeated with lines of half as many, and with a Fourier series that is smoother from one line to the next, each time with other random shifts. That changes the given tables of Seebeck coefficients and conductivities by 2% or less, with a coefficient's size taken as at least 86 μV/K and at most 500.", "The highest power factor is sought among the dopings of 10¹⁷ to 10²¹ per cm³ that give the coefficient the carriers' own sign, and leave the Fermi level within 0.5 eV of the gap. At 900 K it is still rising at one of those limits. At 300 K its coefficient is under 100 μV/K in size, so the carriers' own conduction of heat would leave a poor thermoelectric."]}, "run_times": {"this_property": ["r²SCAN+SOC single point with band energies, 3 runs (12 atoms, 100 k-points): from 33 s (bands at 51 k-points) to 85 s (bands at 143 k-points) on 16 vCPUs (AMD EPYC), summing to 2.9 min.", "r²SCAN+SOC single point with band energies, 4 runs (12 atoms, 100 k-points, bands at 180 k-points): 1.8 to 6.0 min each on 16 vCPUs (Intel Xeon), summing to 12 min.", "BoltzTraP2, band interpolation and Boltzmann transport, 3 runs (12 atoms, 11 bands): from 16 s (495 irreducible k-points) to 26 s (971 irreducible k-points) on 4 vCPUs (AMD EPYC), summing to 59 s.", "BoltzTraP2, band interpolation and search for valleys (12 atoms, 11 bands, 257 irreducible k-points): 3 s on 4 vCPUs (AMD EPYC).", "Together these used 4.2 vCPU-hours."]}}